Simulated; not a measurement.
{"material": "amorphous SiO₂/largely crystalline HfO₂ with an oxide layer of 75% Gd and 25% Lu", "family": "dipole layers between amorphous silica and largely crystalline hafnia", "design": {"dopant": "Gd", "codopant": "Lu", "share": 25}, "added_cations_1e14_per_cm2": {"Gd": 5.44, "Lu": 1.81}, "method": "Learned potentials made this structure. NEP89 quenched the two films, and PET-MAD relaxed them, and then, with every mass set to 25 u, melted the middle of the stack at 5000 K, held it at 3200 K for 4.5 ps, cooled it to 1400 K in 9 ps and then to 100 K, and relaxed it. r²SCAN in VASP at 420 eV (PAW, Γ point, dipole correction) then relaxed it for up to 12 steps, towards 0.12 eV/Å. Atoms tagged 0 stayed where the potentials put them, and those tagged 2 moved as one body. A threshold shift is the vacuum step of a blank, which is the same stack with a layer of HfO₂, less this stack's. The learned potential is poor for open 4f shells, so it melted Y in place of Gd, and only the DFT relaxation tells the two apart. There Gd is trivalent, with its 4f electrons held in the core, so their levels are left out of the gap. Our DFT code has no PAW file of Eu, Gd or Yb with 4f in the core, so VASP calculated these cells. The undoped ones are our DFT code's.", "check_against_measurements": "This method missed its check: for six elements, differences between mean shifts were 0.32 V off, where 0.25 was allowed and predicting no change gives 0.44. That supports a large change's direction, and not its size. The other quantities are unchecked. Measured with Gd alone, in other stacks: about −0.35 V from a cap of unknown dose, though +0.11 V without the gate's silicon overlayer (Caraveo-Frescas et al., Applied Physics Letters, 2012). No measured shift was compared for Lu.", "limits": "There is no silicon channel, gate metal or fixed charge, and the layer was put at the interface by hand. The potentials have no explicit long-range electrostatics. PET-MAD's energies favour large dipoles more than r²SCAN's do, so it probably exaggerates differences between layers. The slab's free faces can set its gap. The melt's height is fixed by an assumed volume for each oxide, which the added thickness mostly repeats.", "note": "This is one small glass. Its step scatters from glass to glass by 0.6 to 1.2 V, depending on the layer, so only the mean of many is a prediction. A state's shares are of its weight inside VASP's PAW spheres, and another division would give other shares.", "zero_of_the_shifts": "The blank only adds HfO₂ to HfO₂, which should shift nothing, yet its vacuum step lies 0.26 ± 0.05 V from that of the stack with no layer, for an unknown cause. So the zero of these shifts is unsure by about that much, and those from the blank were mostly more negative than the measured ones.", "threshold_shift_of_all_cells_V": {"mean": -0.464, "standard_error": 0.085, "cells": 128, "mean_from_the_stack_with_no_layer": -0.2}, "r2SCAN": {"vacuum_step_hafnia_less_silica_eV": -2.449, "slab_gap_eV": 4.024, "highest_filled_state_shares": {"Si": 0.01, "O": 0.98, "Hf": 0.0, "Gd": 0.0, "Lu": 0.01}, "lowest_empty_state_shares": {"Si": 0.0, "O": 0.15, "Hf": 0.83, "Gd": 0.02, "Lu": 0.0}, "threshold_shift_V": 0.427, "largest_force_left_eV_per_angstrom": 0.122, "dopants": {"Gd": {"effective_coordination_number": 4.93, "oxygen_bond_angstrom": 2.271, "share_of_its_oxygens_on_Si": 0.55, "share_of_its_oxygens_on_Hf": 0.5}, "Lu": {"effective_coordination_number": 4.57, "oxygen_bond_angstrom": 2.127, "share_of_its_oxygens_on_Si": 0.5, "share_of_its_oxygens_on_Hf": 0.4}}, "Si_O_Si_bridges": 41, "oxygens_on_one_Si": 14, "O_O_bonds": 0}, "structure_from_the_learned_potentials": {"cell_angstrom": [10.5, 10.5, 29.0], "elements": "Si O Si O Si O Si Si O O O Si O Si O O O Si O O O O Si O Si O O O O Si O O O O O O Si Si Si Si Si O O O O O Si O O O O O O O O O Si O O O Si Si O O O Si O Si O O Si Si O O Hf Hf O O Hf O Hf O O O O Hf Hf O Hf O Hf O O Hf O O O O O Hf O Hf O O O O Hf O O O O Hf O O Hf O O Hf Hf O O Hf O Hf Hf O Hf O O O Hf O O O Hf O O O O O O Hf Hf O O O O O Gd Lu O Gd Lu Gd O Gd O O O Gd O O Gd O", "tags": "01010000111111011111110110011001001011101000011110000010000101001101001012122112212112211222111221112121111122121111221112221212122122122212122211111111111111111111", "positions_angstrom": [[3.743, 9.258, 7.148], [5.657, 3.598, 10.639], [0.996, 9.025, 6.306], [5.975, 1.584, 16.628], [5.669, 6.847, 7.314], [3.729, 0.395, 7.361], [1.188, 6.043, 5.987], [9.689, 3.949, 5.755], [8.29, 7.89, 13.081], [9.745, 2.195, 13.65], [5.38, 4.219, 13.172], [8.611, 0.307, 8.896], [1.47, 7.849, 10.311], [1.594, 4.044, 10.582], [6.398, 7.084, 8.739], [7.037, 5.68, 11.762], [9.389, 4.864, 13.728], [4.512, 7.678, 13.165], [0.304, 4.404, 9.669], [8.375, 9.112, 8.459], [3.763, 1.625, 10.703], [4.233, 1.725, 14.368], [3.985, 4.706, 6.108], [1.378, 2.504, 11.115], [2.997, 1.944, 15.404], [5.349, 4.508, 5.182], [6.988, 3.467, 7.016], [8.763, 0.282, 10.501], [1.713, 1.29, 14.636], [10.188, 5.199, 8.421], [9.614, 4.097, 7.383], [2.072, 0.13, 12.27], [8.946, 6.193, 8.705], [3.477, 3.138, 6.346], [1.599, 5.356, 11.58], [4.702, 2.614, 8.428], [6.395, 4.183, 11.961], [7.259, 7.259, 11.97], [4.321, 2.964, 9.951], [4.295, 1.884, 7.044], [8.686, 3.455, 13.681], [2.595, 9.152, 5.998], [4.532, 5.652, 7.358], [8.241, 4.316, 5.05], [0.747, 9.041, 7.917], [3.078, 4.038, 9.907], [1.811, 6.966, 11.659], [7.96, 7.85, 10.632], [0.887, 7.573, 12.862], [8.18, 1.117, 6.012], [0.695, 7.567, 5.64], [9.844, 1.242, 8.021], [0.072, 10.287, 5.818], [0.232, 5.026, 5.169], [1.796, 0.049, 9.767], [2.716, 5.594, 5.583], [6.854, 4.629, 5.864], [5.634, 1.477, 6.231], [7.288, 1.22, 8.422], [7.677, 3.224, 12.414], [9.772, 1.103, 6.37], [2.238, 1.063, 10.998], [5.046, 8.304, 6.811], [3.22, 8.6, 8.541], [4.934, 6.681, 14.342], [7.981, 7.577, 9.026], [6.85, 6.189, 6.374], [1.781, 9.024, 9.197], [0.929, 5.877, 7.598], [10.278, 2.436, 5.571], [0.1, 1.198, 14.6], [7.044, 1.832, 6.926], [7.235, 0.189, 14.374], [2.968, 3.081, 21.937], [4.851, 1.328, 18.313], [1.719, 6.573, 23.524], [5.822, 4.827, 23.948], [1.057, 9.948, 18.168], [2.456, 9.928, 19.843], [0.572, 4.824, 23.95], [1.719, 3.075, 23.524], [3.964, 1.395, 20.236], [8.217, 3.074, 21.938], [6.326, 2.796, 19.267], [2.286, 6.539, 17.602], [9.631, 8.323, 22.42], [6.969, 3.075, 23.524], [1.256, 2.802, 18.066], [2.525, 2.921, 19.851], [0.574, 8.324, 23.944], [4.381, 8.327, 22.419], [5.496, 10.077, 22.134], [3.911, 3.235, 18.31], [5.484, 4.59, 18.684], [0.217, 5.007, 16.242], [0.574, 1.326, 23.947], [8.216, 6.578, 21.937], [9.196, 1.323, 20.167], [2.92, 3.547, 15.729], [5.391, 8.634, 18.696], [3.015, 4.829, 23.896], [8.674, 6.628, 19.767], [0.245, 6.572, 22.134], [3.429, 1.041, 16.664], [4.156, 8.298, 20.328], [1.695, 8.041, 19.655], [8.148, 9.913, 19.769], [9.488, 8.436, 20.338], [0.247, 3.076, 22.133], [2.965, 10.074, 21.936], [8.878, 10.377, 17.985], [9.632, 4.823, 22.421], [5.723, 8.837, 16.707], [4.835, 6.621, 18.363], [0.026, 1.198, 18.333], [8.917, 2.748, 17.96], [8.266, 1.329, 23.895], [1.718, 10.074, 23.521], [0.806, 7.95, 17.619], [1.38, 1.211, 19.993], [3.857, 9.981, 18.454], [9.632, 1.326, 22.42], [5.823, 1.325, 23.949], [6.967, 6.576, 23.523], [8.223, 3.19, 19.779], [3.016, 8.325, 23.894], [3.041, 6.518, 19.669], [3.016, 1.327, 23.889], [6.305, 10.485, 19.141], [8.263, 4.826, 23.892], [4.381, 4.827, 22.42], [9.445, 4.77, 20.34], [8.267, 8.326, 23.896], [8.216, 10.077, 21.938], [1.809, 4.536, 17.184], [5.495, 3.076, 22.135], [2.966, 6.576, 21.937], [5.824, 8.328, 23.946], [8.024, 6.545, 15.755], [0.243, 10.074, 22.134], [9.741, 6.816, 18.12], [4.384, 1.325, 22.418], [6.97, 10.076, 23.525], [5.495, 6.578, 22.132], [5.844, 8.044, 12.267], [10.229, 10.255, 13.937], [1.903, 4.83, 19.421], [7.475, 5.124, 18.867], [8.633, 4.758, 16.761], [5.992, 6.81, 16.07], [7.842, 3.223, 15.117], [8.015, 1.09, 16.275], [1.74, 9.309, 13.806], [5.199, 10.369, 15.133], [10.204, 1.324, 16.152], [5.481, 3.413, 15.047], [3.924, 9.018, 13.937], [4.333, 4.917, 20.334], [5.909, 4.749, 16.706], [9.799, 6.84, 14.406], [0.737, 8.175, 15.659], [7.185, 8.032, 19.408], [8.474, 10.152, 12.572], [3.35, 7.234, 12.124]]}, "structure_after_r2SCAN": {"cell_angstrom": [10.5, 10.5, 29.0], "elements": "Si O Si O Si O Si Si O O O Si O Si O O O Si O O O O Si O Si O O O O Si O O O O O O Si Si Si Si Si O O O O O Si O O O O O O O O O Si O O O Si Si O O O Si O Si O O Si Si O O Hf Hf O O Hf O Hf O O O O Hf Hf O Hf O Hf O O Hf O O O O O Hf O Hf O O O O Hf O O O O Hf O O Hf O O Hf Hf O O Hf O Hf Hf O Hf O O O Hf O O O Hf O O O O O O Hf Hf O O O O O Gd Lu O Gd Lu Gd O Gd O O O Gd O O Gd O", "tags": "01010000111111011111110110011001001011101000011110000010000101001101001012122112212112211222111221112121111122121111221112221212122122122212122211111111111111111111", "positions_angstrom": [[3.743, 9.258, 7.148], [5.658, 3.622, 10.527], [0.996, 9.025, 6.306], [5.842, 1.688, 16.501], [5.669, 6.847, 7.314], [3.729, 0.395, 7.361], [1.188, 6.043, 5.987], [9.689, 3.949, 5.755], [8.319, 7.851, 13.025], [9.642, 2.207, 13.557], [5.313, 4.319, 12.993], [8.618, 0.307, 8.86], [1.464, 7.828, 10.301], [1.571, 4.032, 10.584], [6.398, 7.084, 8.739], [7.072, 5.695, 11.631], [9.262, 4.863, 13.78], [4.474, 7.603, 13.129], [0.291, 4.401, 9.669], [8.377, 9.117, 8.414], [3.76, 1.634, 10.697], [4.082, 1.852, 14.272], [3.985, 4.706, 6.108], [1.371, 2.492, 11.12], [2.859, 2.075, 15.326], [5.349, 4.508, 5.182], [6.988, 3.467, 7.016], [8.79, 0.296, 10.456], [1.594, 1.382, 14.581], [10.188, 5.199, 8.421], [9.614, 4.097, 7.383], [2.101, 0.147, 12.29], [8.946, 6.193, 8.705], [3.477, 3.138, 6.346], [1.559, 5.335, 11.594], [4.702, 2.614, 8.428], [6.377, 4.228, 11.831], [7.264, 7.257, 11.922], [4.297, 2.976, 9.928], [4.295, 1.884, 7.044], [8.574, 3.449, 13.612], [2.595, 9.152, 5.998], [4.532, 5.652, 7.358], [8.241, 4.316, 5.05], [0.747, 9.041, 7.917], [3.05, 4.038, 9.9], [1.834, 6.938, 11.634], [7.935, 7.922, 10.601], [0.968, 7.578, 12.87], [8.18, 1.117, 6.012], [0.695, 7.567, 5.64], [9.844, 1.242, 8.021], [0.072, 10.287, 5.818], [0.232, 5.026, 5.169], [1.789, 0.03, 9.788], [2.716, 5.594, 5.583], [6.854, 4.629, 5.864], [5.634, 1.477, 6.231], [7.288, 1.22, 8.422], [7.615, 3.245, 12.317], [9.772, 1.103, 6.37], [2.239, 1.062, 10.998], [5.046, 8.304, 6.811], [3.22, 8.6, 8.541], [4.849, 6.622, 14.347], [7.984, 7.589, 8.996], [6.85, 6.189, 6.374], [1.779, 9.013, 9.197], [0.929, 5.877, 7.598], [10.278, 2.436, 5.571], [-0.005, 1.238, 14.532], [7.044, 1.832, 6.926], [7.114, 0.186, 14.251], [2.819, 3.194, 21.802], [4.748, 1.458, 18.182], [1.57, 6.686, 23.389], [5.673, 4.94, 23.812], [0.981, 10.086, 18.075], [2.361, 10.076, 19.711], [0.423, 4.936, 23.815], [1.57, 3.188, 23.388], [3.828, 1.506, 20.103], [8.068, 3.187, 21.803], [6.194, 2.909, 19.15], [2.195, 6.656, 17.53], [9.482, 8.436, 22.284], [6.82, 3.188, 23.389], [1.114, 2.951, 17.98], [2.404, 3.043, 19.73], [0.426, 8.436, 23.809], [4.232, 8.44, 22.284], [5.347, 10.19, 21.999], [3.792, 3.376, 18.19], [5.374, 4.701, 18.571], [0.129, 5.164, 16.175], [0.425, 1.438, 23.812], [8.067, 6.691, 21.802], [9.064, 1.427, 20.077], [2.766, 3.681, 15.633], [5.29, 8.765, 18.576], [2.866, 4.942, 23.761], [8.557, 6.731, 19.632], [0.096, 6.684, 21.999], [3.297, 1.196, 16.6], [4.063, 8.412, 20.206], [1.621, 8.176, 19.55], [8.034, 10.008, 19.665], [9.358, 8.536, 20.23], [0.098, 3.188, 21.998], [2.817, 10.187, 21.801], [8.84, 10.418, 17.924], [9.483, 4.936, 22.286], [5.633, 8.958, 16.591], [4.756, 6.744, 18.242], [-0.086, 1.32, 18.245], [8.79, 2.797, 17.887], [8.117, 1.442, 23.76], [1.569, 10.186, 23.386], [0.722, 8.082, 17.575], [1.264, 1.342, 19.881], [3.772, 10.1, 18.338], [9.483, 1.439, 22.285], [5.675, 1.438, 23.814], [6.819, 6.689, 23.388], [8.085, 3.299, 19.667], [2.867, 8.438, 23.759], [2.954, 6.644, 19.545], [2.867, 1.44, 23.754], [6.224, 10.606, 18.976], [8.114, 4.939, 23.757], [4.232, 4.94, 22.285], [9.311, 4.876, 20.222], [8.118, 8.439, 23.761], [8.067, 10.19, 21.803], [1.709, 4.668, 17.111], [5.346, 3.189, 22.0], [2.818, 6.689, 21.802], [5.676, 8.441, 23.811], [7.931, 6.649, 15.708], [0.094, 10.187, 21.999], [9.665, 6.948, 18.039], [4.235, 1.438, 22.283], [6.821, 10.189, 23.39], [5.346, 6.69, 21.997], [5.85, 8.005, 12.313], [10.17, 10.274, 13.893], [1.806, 4.955, 19.331], [7.354, 5.216, 18.782], [8.498, 4.754, 16.59], [5.928, 6.92, 16.038], [7.69, 3.196, 15.01], [7.866, 1.025, 16.2], [1.678, 9.338, 13.797], [5.057, 10.452, 14.946], [10.071, 1.415, 16.075], [5.326, 3.582, 14.919], [3.829, 8.939, 13.863], [4.228, 5.047, 20.214], [5.86, 4.858, 16.625], [9.805, 6.86, 14.407], [0.717, 8.299, 15.626], [7.082, 8.146, 19.267], [8.429, 10.113, 12.472], [3.406, 7.119, 12.017]]}, "run_times": ["melt and quench of 2 cells with the learned potential PET-MAD, 64 runs (164 atoms): 1,991 to 5,593 s each on 4 vCPUs (AMD EPYC, Intel Xeon).", "r²SCAN relaxation in VASP, 128 runs (164 atoms): 2,190 to 6,919 s each on 16 vCPUs (AMD EPYC, Intel Xeon).", "a step, with no result as it stopped with an error, 8 runs: 3,705 to 4,633 s each on 16 vCPUs (AMD EPYC, Intel Xeon)."]}